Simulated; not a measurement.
{"formula": "Ba2P", "space_group": "Cmce", "property": "plasma frequency and Fermi velocity", "method": {"name": "r²SCAN+rVV10", "program": "The DFT code and BoltzTraP2 26.3.1", "known_error": "In our tests on 28 metals, its plasma frequencies missed the measured ones by 13% in the median and were mostly too high, most of all in the magnets Fe and FeSn, at 1.7 and 2.6 times the measured."}, "notes": ["BoltzTraP2 interpolated the bands from 3150 irreducible k-points. The sums over the Fermi surface are at 300 K, without spin–orbit coupling. The plasma frequency is Drude's, unscreened. All electrons are taken to have one mean free path λ, which isn't calculated. Correlations that make electrons heavier are left out.", "These are the figures of the magnetic order that is given, and can change much with that order."], "caution": "Some of these results are doubtful; see the notes after them.", "values": {"plasma_frequency_eV": 0.88, "rms_fermi_velocity_1e5_m_per_s": 2.52, "resistivity_times_mean_free_path_1e-16_ohm_m2": 188, "lowest_plasma_frequency_eV": 0.33, "highest_plasma_frequency_eV": 1.4, "resistivity_times_mean_free_path_along_best_axis_1e-16_ohm_m2": 83.4, "resistivity_times_mean_free_path_along_worst_axis_1e-16_ohm_m2": 659}, "structure": {"cell": {"a": 4.681, "b": 7.919, "c": 15.888}, "sites": [["Ba", "8f", 0, 0.164, 0.3926], ["P", "4a", 0, 0, 0]], "relaxed_in": "r²SCAN+rVV10", "starting_structure": "a calculated one from the Alexandria database"}, "ground_state": {"method": "r²SCAN+rVV10", "program": "dft", "energy_above_hull_meV_per_atom": 23, "magnetic_order": "antiferromagnetic"}, "notes_on_the_results": {"notes": ["The plasma frequency is 1.40 eV along a, 0.50 along c and 0.33 along b, with a root mean square of 0.88. On their own k-mesh, these sums have 0.23 states per eV and atom at the Fermi level.", "The resistivity times λ is 83.4 × 10⁻¹⁶ Ω m² along a, 413 along c and 659 along b, with a harmonic mean of 188.", "In this method it has few carriers, whose number rests on a slight overlap of the bands, so these figures are only rough.", "The remaining notes are on the crystal's structure and ground state.", "Each spin is spread over several atoms or lies between them. The spin density's absolute value adds up to 0.66 μB per formula unit, and the moments within atomic spheres, without their signs, to 0.01. The state that counts as parallel spins has a net moment of 0.82 μB per formula unit. DFT often gives a metal weak moments that the real one lacks, so this one's may not be real.", "Another opposed order of its spins, which wasn't relaxed, may lie as low, and would have somewhat different moments and bands."]}, "run_times": {"this_property": ["r²SCAN+rVV10 single point with band energies (12 atoms, 192 k-points, bands at 36 k-points, spin-polarised): 3.8 min on 4 vCPUs (Intel Xeon).", "r²SCAN+rVV10 single point with band energies, 14 runs (12 atoms, 192 k-points, spin-polarised): from 62 s (bands at 452 k-points) to 5.7 min (bands at 320 k-points) on 16 vCPUs (Intel Xeon), summing to 34 min.", "BoltzTraP2, band interpolation and Boltzmann transport, 6 runs (12 atoms, 16 bands): from 2 s (78 irreducible k-points) to 75 s (3,150 irreducible k-points) on 4 vCPUs, summing to 1.7 min.", "Together these used 9.3 vCPU-hours."]}}